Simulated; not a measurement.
{"formula": "KFePd3O8", "space_group": "Cm", "property": "electric field gradients and quadrupole couplings", "method": {"name": "r²SCAN", "program": "dft", "known_error": "In our tests on 74 crystals, none a known magnet or with a U, 83 quadrupole couplings lay typically 10% from the measured ones, but small ones can be far off, and in four salts with nearly degenerate d orbitals Fe's Mössbauer splittings were mostly 1.6 to 3 times too large."}, "notes": ["The gradients are for atoms at rest. Vzz is the tensor's principal value of largest size. A coupling is the size of eQVzz/h, for the isotope's tabulated quadrupole moment Q (Stone, IAEA, INDC(NDS)-0833, 2021). A site's number counts its element's sites in the structure's order.", "The gradients are those of the magnetic state, whose order, uneven filling of the orbitals or slight distortion can give a site a gradient or an asymmetry that the structure's symmetry forbids. Where it makes a site's atoms differ, the largest is given. An NQR line leaves out the hyperfine field of that order, which would split it.", "The remaining notes are on the crystal's structure and ground state.", "r²SCAN can choose the wrong magnetic order, or give one to a crystal that really has none."], "caution": "Some of these results are doubtful; see the notes after them.", "structure": {"cell": {"a": 13.875, "b": 3.061, "c": 9.614, "beta": 131.64}, "sites": [["K", "2a", 0, 0, 0], ["Fe", "2a", 0.3352, 0, 0.1847], ["Pd", "2a", 0.1363, 0, 0.4648], ["Pd", "2a", 0.6585, 0, 0.8148], ["Pd", "2a", 0.851, 0, 0.5296], ["O", "2a", 0.0395, 0, 0.7425], ["O", "2a", 0.2837, 0, 0.9216], ["O", "2a", 0.3489, 0, 0.3963], ["O", "2a", 0.3359, 0, 0.6546], ["O", "2a", 0.6566, 0, 0.3469], ["O", "2a", 0.6105, 0, 0.5679], ["O", "2a", 0.7067, 0, 0.0604], ["O", "2a", 0.9489, 0, 0.2571]], "relaxed_in": "r²SCAN", "starting_structure": "a guess, made by putting other elements into another crystal's structure, and relaxing or resizing it with learned potentials"}, "values": {"sites": {"K": {"Vzz_1e21_V_per_m2": 3.29, "asymmetry": 0.36, "Vzz_axis": "along b (towards a neighbouring K)", "isotope": "39K", "quadrupole_coupling_size_MHz": 4.79, "highest_NQR_line_MHz": 2.45}, "Fe": {"Vzz_1e21_V_per_m2": -2.34, "asymmetry": 0.22}, "Pd1": {"Vzz_1e21_V_per_m2": null}, "Pd2": {"Vzz_1e21_V_per_m2": null}, "Pd3": {"Vzz_1e21_V_per_m2": null}, "O1": {"Vzz_1e21_V_per_m2": -13.4, "asymmetry": 0.37, "isotope": "17O", "quadrupole_coupling_size_MHz": 8.27, "highest_NQR_line_MHz": 2.42}, "O2": {"Vzz_1e21_V_per_m2": -11.5, "asymmetry": 0.5, "isotope": "17O", "quadrupole_coupling_size_MHz": 7.1, "highest_NQR_line_MHz": 2.04}, "O3": {"Vzz_1e21_V_per_m2": -15.8, "asymmetry": 0.17, "isotope": "17O", "quadrupole_coupling_size_MHz": 9.75, "highest_NQR_line_MHz": 2.91}, "O4": {"Vzz_1e21_V_per_m2": -4.82, "asymmetry": 0.29, "isotope": "17O", "quadrupole_coupling_size_MHz": 2.98, "highest_NQR_line_MHz": 0.88}, "O5": {"Vzz_1e21_V_per_m2": -4.6, "asymmetry": 0.07, "isotope": "17O", "quadrupole_coupling_size_MHz": 2.85, "highest_NQR_line_MHz": 0.853}, "O6": {"Vzz_1e21_V_per_m2": -16.4, "asymmetry": 0.04, "isotope": "17O", "quadrupole_coupling_size_MHz": 10.2, "highest_NQR_line_MHz": 3.05}, "O7": {"Vzz_1e21_V_per_m2": 10.5, "asymmetry": 0.24, "isotope": "17O", "quadrupole_coupling_size_MHz": 6.48, "highest_NQR_line_MHz": 1.92}, "O8": {"Vzz_1e21_V_per_m2": 11.6, "asymmetry": 0.5, "isotope": "17O", "quadrupole_coupling_size_MHz": 7.17, "highest_NQR_line_MHz": 2.06}}}, "ground_state": {"method": "r²SCAN", "program": "dft", "energy_above_hull_meV_per_atom": 0, "magnetic_order": "antiferromagnetic"}, "notes_on_the_results": {"notes": ["In 10²¹ V/m², Vzz comes out as −5.19 (asymmetry 0.14) at Pd1, −5.46 (asymmetry 0.07) at Pd2 and −1.82 (asymmetry 0.24) at Pd3. That isn't given as a value, since it's what is left of large parts that cancel, on which our codes have disagreed.", "The remaining notes are on the crystal's structure and ground state.", "The crystal's relaxation moved far from the starting structure.", "Without a U, the gap in r²SCAN of a compound with moments on an open d shell can be several times too narrow."]}, "run_times": {"this_property": ["r²SCAN single point with electric field gradients, with its SCF unconverged (26 atoms, 140 k-points, spin-polarised): 9.8 min on 16 vCPUs (Intel Xeon).", "r²SCAN single point with electric field gradients (26 atoms, 140 k-points, spin-polarised): 2.1 min on 16 vCPUs (AMD EPYC).", "Together these used 3.2 vCPU-hours."]}}